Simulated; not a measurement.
{"formula": "FeNiRh2Pt", "space_group": "P2_1/m", "property": "Bader charges", "method": {"name": "r²SCAN, with Bader's analysis of the density", "program": "our DFT code", "known_error": "In our tests on over 100 crystals, our DFT code's and VASP's mean charges of an element differed by 0.01 e in the median, and by about 0.3 e at most, in perchlorates, where our DFT code's match a calculation with all the electrons."}, "notes": ["Sites are numbered by element in the order of the structure's list, and are given only where an element's atoms differ by 0.05 e or more.", "A Bader charge is not an oxidation state: in a salt it's usually smaller, and in an alloy it also counts how the atoms share the space.", "Our own script averages the atoms' charges, and gives any maximum of the density on a bond between two like atoms of a non-metal or metalloid to those atoms.", "Electrons between the atoms, as in an electride, count as an atom's unless the density has a maximum there.", "The values leave out spin–orbit coupling.", "The remaining notes are on the crystal's structure and ground state.", "r²SCAN puts the magnetic metals Cr, Fe and Co too low in energy beside many of their compounds, so one that has been made can seem unstable, most of all where that element is among its competing phases.", "r²SCAN can give a metal moments that are too large, or that the real one lacks, and can choose the wrong order."], "structure": {"cell": {"a": 5.872, "b": 3.79, "c": 5.983, "beta": 89.39}, "sites": [["Fe", "2e", 0.1574, 0.25, 0.0546], ["Ni", "2e", 0.9477, 0.25, 0.6582], ["Rh", "2e", 0.5552, 0.25, 0.8514], ["Rh", "2e", 0.7729, 0.25, 0.2348], ["Pt", "2e", 0.3347, 0.25, 0.452]], "relaxed_in": "r²SCAN", "starting_structure": "a calculated one from the Alexandria database"}, "values": {"mean_charges_e": {"Fe": 0.69, "Ni": 0.22, "Rh": -0.22, "Pt": -0.48}, "charges_of_unlike_sites_e": {"Rh1": -0.17, "Rh2": -0.27}, "mean_basin_volumes_Å3": {"Fe": 10.1, "Ni": 10.7, "Rh": 14.6, "Pt": 16.6}}, "ground_state": {"method": "r²SCAN", "program": "our DFT code", "energy_above_hull_meV_per_atom": 66, "magnetic_order": "antiferromagnetic"}, "run_times": {"this_property": ["Our DFT code, r²SCAN single point with Bader charges (20 atoms, 324 k-points, spin-polarised): 3.7 min on 16 vCPUs (Intel Xeon)."]}}